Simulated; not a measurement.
{"formula": "Na2Ti6O13", "space_group": "C2/m", "property": "the gap and the moments in a hybrid functional", "method": {"name": "a hybrid functional, starting from the crystal as relaxed in r²SCAN", "program": "dft", "settings": {"hybrid": "B3LYP"}, "run_in": "B3LYP", "as_run": ["The DFT code calculated the crystal as relaxed in r²SCAN, with no atom moved, in B3LYP, which has 20% exact exchange at every range, with parameters fitted to molecules."], "in_general": "Bands and any moments are made self-consistent in the hybrid from the ground state's magnetic order, with atoms held and without spin–orbit coupling. The less a crystal screens, the more exact exchange it needs. In our tests against 125 nonmagnetic solids' measured gaps, HSE06 was mostly nearer where PBE0 gave under 5 eV, which averaged 0.5 too wide. PBE0 was nearer above. Beyond 6.5 eV both fell short. The DFT code gives the levels and the moments, and our own scripts find the band edges among them."}, "notes": ["The DFT code calculated the crystal as relaxed in r²SCAN, with no atom moved, in B3LYP, which has 20% exact exchange at every range, with parameters fitted to molecules."], "values": {"band_gap_by_B3LYP_in_eV": 4.91}, "structure": {"cell": {"a": 15.103, "b": 3.727, "c": 9.204, "beta": 98.97}, "sites": [["Na", "4i", 0.4618, 0, 0.2667], ["Ti", "4i", 0.1148, 0, 0.0956], ["Ti", "4i", 0.1655, 0, 0.4356], ["Ti", "4i", 0.227, 0, 0.7696], ["O", "2a", 0, 0, 0], ["O", "4i", 0.0699, 0, 0.2917], ["O", "4i", 0.1262, 0, 0.6141], ["O", "4i", 0.1625, 0, 0.9127], ["O", "4i", 0.2407, 0, 0.2464], ["O", "4i", 0.2974, 0, 0.571], ["O", "4i", 0.3557, 0, 0.8819]], "relaxed_in": "r²SCAN", "starting_structure": "a measured one from the Crystallography Open Database"}, "notes_on_the_results": {"notes": ["Band gap (B3LYP): 4.91 eV, direct, at a point near k = (1, 0.33, 0). The valence bands are as high at a point near k = (0.38, 0.42, −0.2), to within 0.01 eV. r²SCAN's own gap is 3.46 eV, and direct. Here k is in the reciprocal axes of the conventional cell."]}, "run_times": {"this_calculation": ["B3LYP single point with band energies (21 atoms, 25 k-points, bands at 11 k-points): 47 s on 16 vCPUs (AMD EPYC)."]}}